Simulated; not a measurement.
{"formula": "K2CmF6", "space_group": "Immm", "property": "effective masses", "method": {"name": "r²SCAN without spin–orbit coupling or phonons, as the bare bands' conductivity masses, averaged over each edge's carriers at 300 K", "program": "The DFT code and BoltzTraP2 26.3.1"}, "notes": ["A carrier's mass is the harmonic mean over directions.", "The distance to the next band is the least at one k-point, among the states within 0.1 eV of the edge.", "A density-of-states mass is that of one band with both spins which would hold as many carriers.", "The moments are held in their order, which a real crystal may have lost at 300 K. Another order, even of nearly the same energy, can halve or double a heavy mass.", "Values are capped at 50 mₑ. A heavier mass is only rough, and the interpolation's noise can make it far too light.", "In reality an actinide's 5f bands are much changed by spin–orbit coupling and by correlation, which are left out, so the figures for any edge that is made of them are only a rough guide.", "Coordinates of k are in the reciprocal axes of the conventional cell.", "The remaining notes are on the crystal's structure and ground state.", "Nearly all the compounds of Cm from which the hull is built are copies of like elements' compounds, so a missing competing phase is likelier than usual.", "A partly filled 5f shell has several states in r²SCAN, and a calculation can end in one that is up to 0.1 eV per atom above the lowest, with another gap and another ranking of the magnetic orders.", "The ground state's moments on curium are the spins alone, without the orbital moments that spin–orbit coupling brings. The real moments on curium, and their order, may be quite different, or they may vanish.", "r²SCAN puts the filled 5f levels of curium too high and the empty ones too low, so the real gap may be much wider than r²SCAN's, as it was by 1.5 to 2 eV in our tests of three dioxides.", "r²SCAN can choose the wrong magnetic order, or give one to a crystal that really has none."], "caution": "Some of these results are doubtful; see the notes after them.", "structure": {"cell": {"a": 4.027, "b": 6.062, "c": 12.314}, "sites": [["K", "4i", 0, 0, 0.3328], ["Cm", "2a", 0, 0, 0], ["F", "4h", 0, 0.2963, 0.5], ["F", "8l", 0, 0.2177, 0.1413]], "relaxed_in": "r²SCAN", "starting_structure": "a calculated one, made by putting other elements into a structure from the Materials Project or the Crystallography Open Database, with its cell estimated from like compounds, by learned potentials and a fit to DFT's volumes"}, "values": {"electron_mass_mₑ": 7.7, "electron_masses_by_direction_mₑ": {"along a": 4.3, "along b": 6.9, "along c": "over 50"}, "electron_density_of_states_mass_mₑ": 6.2, "effective_density_of_conduction_states_at_300_K_per_cm3": 3.9e+20, "conduction_bottom_at": "near k = (0, 0.54, 0)", "distance_to_the_next_conduction_band_of_its_spin_eV": "over 5", "distance_to_the_conduction_bottom_of_the_other_spin_eV": 2.9, "hole_mass_mₑ": 9.2, "hole_masses_by_direction_mₑ": {"along a": 7.0, "along c": 7.8, "along b": 18}, "hole_density_of_states_mass_mₑ": 7.0, "effective_density_of_valence_states_at_300_K_per_cm3": 4.6e+20, "valence_top_at": "near k = (0, 0.28, 0)", "distance_to_the_next_valence_band_of_its_spin_eV": 0.2, "distance_to_the_valence_top_of_the_other_spin_eV": 0.87}, "ground_state": {"method": "r²SCAN", "program": "dft", "energy_above_hull_meV_per_atom": 0, "magnetic_order": "ferromagnetic", "kind_of_order_is_decided_in_this_method": false}, "notes_on_the_results": {"notes": ["Electrons, whose edge lies at a point near k = (0, 0.54, 0): 4.26 mₑ along a, 6.94 along b and 92 along c, with a harmonic mean of 7.70. Their density-of-states mass, that of one band with both spins which would hold as many carriers as all their valleys do, is 6.18 mₑ. At the edge's own wavevector, the next band of its spin lies 7.26 eV higher. Among the states within 0.1 eV of the edge, that vertical distance falls to about 6.23 eV. The other spin's edge lies about 2.90 eV higher.", "The gap of these bands, 0.61 eV, is well under HSE06's, 2.37, so their edges may be other states than the real ones, or have other shapes.", "The remaining notes are on the crystal's structure and ground state.", "The magnetic order is undecided, since the lowest states are too close to rank with confidence.", "The gap depends on the order: in r²SCAN and on the same k-points, another state, with opposed spins and no net moment, has a gap that is 0.05 eV wider."], "on_the_method": {"known_error": "We have no test on magnets or on bands as narrow as its electrons' and holes', whose masses depend strongly on the functional, and whose real carriers often hop as small polarons."}}, "run_times": {"this_property": ["r²SCAN single point with band energies, 4 runs (9 atoms, 324 k-points, spin-polarised): from 14 s (bands at 66 k-points) to 24 s (bands at 320 k-points) on 16 vCPUs (AMD EPYC), summing to 75 s.", "r²SCAN single point with band energies (9 atoms, 324 k-points, bands at 1 k-point, spin-polarised): 32 s on 4 vCPUs (AMD EPYC).", "BoltzTraP2, band interpolation and Boltzmann transport (9 atoms, 4 bands, 165 irreducible k-points): 5 s on 4 vCPUs (AMD EPYC).", "Together these used 22 vCPU-minutes."]}}